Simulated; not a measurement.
{"series": "the reactions of one O vacancy (at O121, a vacancy of O) in a stack of orthorhombic Hf₀.₅Zr₀.₅O₂(100) on amorphous SiO₂, by the reagent", "what_changes": "the reagent", "about": "These values are gathered from the members' own records, and the series may have further members that aren't given here. A pair of members is compared in the methods that have both. The methods disagree on it if two put it in opposite orders, each by more than any stated margin, and it's otherwise too close to tell if one is within that margin. Signs are counted likewise. A percentage is null where the mean size is within the margin. Agreement between methods doesn't show that they're right.", "quantities": [{"quantity": "the barrier from the start, in eV", "methods_and_checks": [{"for": ["H that leaves", "a proton that strips its H"], "about": "Plane-wave PAW DFT, with waves that fade out about a cutoff of 510 eV and end at 561, the one k-point (¼, ¼, ¼) and 0.01 eV of Gaussian smearing. A learned potential proposed each route, and r²SCAN and HSE06 each relaxed its ends and its elastic band, unless a member's note says otherwise. The other hybrids are single points on HSE06's path, and the other functionals on r²SCAN's. Each member has its own lowest route, so the partner atoms can differ, as well as what the series changes. A route has a start and an end. Each is this route's own local minimum, with the reactants or the products side by side, and their lowest form can lie well under it. Against 10 measured activation energies of H₂'s reaction with dangling bonds and of the H's loss, with zero-point terms, HSE06 was 0.35 eV off on average (16% of their size). That missed our marks, but beat predicting no change between like cases. The others' mean misses were: HISS 0.36 eV (17%), r²SCAN 0.39 eV (18%). At the Si and Ge of a channel, its barriers counted from H₂ in the gas were on average 0.33 eV too low (21%), and its energies to free an H atom 0.48 eV too high (18%). Some of the measured barriers count from H₂ dissolved in the oxide, which could move that first error by 0.1 eV (6%) either way. Those are all in Si, SiGe, SiC or SiO₂, and no other material's, passivant's or step's energy was checked."}, {"for": ["H₂"], "about": "Plane-wave PAW DFT, with waves that fade out about a cutoff of 510 eV and end at 561, the one k-point (¼, ¼, ¼) and 0.01 eV of Gaussian smearing. A learned potential proposed each route, and r²SCAN and HSE06 each relaxed its ends and its elastic band, unless a member's note says otherwise. The other hybrids are single points on HSE06's path, and the other functionals on r²SCAN's. Each member has its own lowest route, so the partner atoms can differ, as well as what the series changes. A route has a start and an end. Each is this route's own local minimum, with the reactants or the products side by side, and their lowest form can lie well under it. A site alone was relaxed once from the clean stack's structure, with no search for lower forms. Against 10 measured activation energies of H₂'s reaction with dangling bonds and of the H's loss, with zero-point terms, HSE06 was 0.35 eV off on average (16% of their size). That missed our marks, but beat predicting no change between like cases. The others' mean misses were: HISS 0.36 eV (17%), r²SCAN 0.39 eV (18%). At the Si and Ge of a channel, its barriers counted from H₂ in the gas were on average 0.33 eV too low (21%), and its energies to free an H atom 0.48 eV too high (18%). Some of the measured barriers count from H₂ dissolved in the oxide, which could move that first error by 0.1 eV (6%) either way. Those are all in Si, SiGe, SiC or SiO₂, and no other material's, passivant's or step's energy was checked."}], "members": [{"member": "H that leaves", "note": "The step is H in the O vacancy → the vacancy + H on a nearby anion, in a cell of charge +1.", "HSE06": 3.01, "HISS": 3.24, "r²SCAN": 3.06}, {"member": "H₂", "note": "The step is the O vacancy + H₂ → 2 H on its cations. In HSE06 the program warned that an end may lie above its minimum, which would make the barrier from it too low. In HSE06 the path passes a well of at least 0.23 eV, so it is more than one step, and only one of its tops was climbed. In HSE06 the path dips at least 0.23 eV under its end on that side of the top, so the barrier from that dip is higher.", "HSE06": 0.49, "HISS": 0.57, "r²SCAN": 0.39, "r²SCAN+rVV10": 0.39, "RPBE": 0.56}, {"member": "a proton that strips its H", "note": "The step is H in the O vacancy + H on a nearby anion → the vacancy + H₂, in a cell of charge +2. In HSE06 O243 has left its own site at the end, and lies 0.1 Å from the vacancy's. So the vacancy has moved, and the energies that use the end include that move. In HSE06 and r²SCAN an atom over 5 Å away moves by over 0.4 Å between the ends, so the energies may include a change in the stack itself. In r²SCAN another route's start, with the reactants placed otherwise, lies 1.06 eV under this one's, so the barrier from there is that much higher. The two paths differ in whether Hf49–O106 changes, so some of the functionals' spread may come from that.", "HSE06": 0.34, "HISS": 0.4, "r²SCAN": 0.25}], "agreement": {"margin": 0.05, "all methods": {"on_each_member's_sign": {"agree": 3, "disagree": 0}, "on_each_pair's_order": {"agree": 3, "disagree": 0}}, "HISS against HSE06": {"on_each_member's_sign": {"agree": 3, "disagree": 0}, "on_each_pair's_order": {"agree": 3, "disagree": 0}, "mean_difference": 0.123, "mean_absolute_difference_as_percent_of_the_mean_size": 9.6, "mean_absolute_difference_in_changes_between_members_as_percent_of_their_mean_size": 6.4}, "r²SCAN against HSE06": {"on_each_member's_sign": {"agree": 3, "disagree": 0}, "on_each_pair's_order": {"agree": 3, "disagree": 0}, "mean_difference": -0.0467, "mean_absolute_difference_as_percent_of_the_mean_size": 6.3, "mean_absolute_difference_in_changes_between_members_as_percent_of_their_mean_size": 5.6}}}, {"quantity": "the reverse barrier, in eV", "methods_and_checks": [{"for": ["H that leaves", "a proton that strips its H"], "about": "Plane-wave PAW DFT, with waves that fade out about a cutoff of 510 eV and end at 561, the one k-point (¼, ¼, ¼) and 0.01 eV of Gaussian smearing. A learned potential proposed each route, and r²SCAN and HSE06 each relaxed its ends and its elastic band, unless a member's note says otherwise. The other hybrids are single points on HSE06's path, and the other functionals on r²SCAN's. Each member has its own lowest route, so the partner atoms can differ, as well as what the series changes. A route has a start and an end. Each is this route's own local minimum, with the reactants or the products side by side, and their lowest form can lie well under it. Against 10 measured activation energies of H₂'s reaction with dangling bonds and of the H's loss, with zero-point terms, HSE06 was 0.35 eV off on average (16% of their size). That missed our marks, but beat predicting no change between like cases. The others' mean misses were: HISS 0.36 eV (17%), r²SCAN 0.39 eV (18%). At the Si and Ge of a channel, its barriers counted from H₂ in the gas were on average 0.33 eV too low (21%), and its energies to free an H atom 0.48 eV too high (18%). Some of the measured barriers count from H₂ dissolved in the oxide, which could move that first error by 0.1 eV (6%) either way. Those are all in Si, SiGe, SiC or SiO₂, and no other material's, passivant's or step's energy was checked."}, {"for": ["H₂"], "about": "Plane-wave PAW DFT, with waves that fade out about a cutoff of 510 eV and end at 561, the one k-point (¼, ¼, ¼) and 0.01 eV of Gaussian smearing. A learned potential proposed each route, and r²SCAN and HSE06 each relaxed its ends and its elastic band, unless a member's note says otherwise. The other hybrids are single points on HSE06's path, and the other functionals on r²SCAN's. Each member has its own lowest route, so the partner atoms can differ, as well as what the series changes. A route has a start and an end. Each is this route's own local minimum, with the reactants or the products side by side, and their lowest form can lie well under it. A site alone was relaxed once from the clean stack's structure, with no search for lower forms. Against 10 measured activation energies of H₂'s reaction with dangling bonds and of the H's loss, with zero-point terms, HSE06 was 0.35 eV off on average (16% of their size). That missed our marks, but beat predicting no change between like cases. The others' mean misses were: HISS 0.36 eV (17%), r²SCAN 0.39 eV (18%). At the Si and Ge of a channel, its barriers counted from H₂ in the gas were on average 0.33 eV too low (21%), and its energies to free an H atom 0.48 eV too high (18%). Some of the measured barriers count from H₂ dissolved in the oxide, which could move that first error by 0.1 eV (6%) either way. Those are all in Si, SiGe, SiC or SiO₂, and no other material's, passivant's or step's energy was checked."}], "members": [{"member": "H that leaves", "note": "The step is H in the O vacancy → the vacancy + H on a nearby anion, in a cell of charge +1.", "HSE06": 0.34, "HISS": 0.41, "r²SCAN": 0.28}, {"member": "H₂", "note": "The step is the O vacancy + H₂ → 2 H on its cations. In HSE06 the program warned that an end may lie above its minimum, which would make the barrier from it too low. In HSE06 the path passes a well of at least 0.23 eV, so it is more than one step, and only one of its tops was climbed. In HSE06 the path dips at least 0.23 eV under its end on that side of the top, so the barrier from that dip is higher.", "HSE06": 1.59, "HISS": 1.78, "r²SCAN": 1.54, "r²SCAN+rVV10": 1.53, "RPBE": 1.4}, {"member": "a proton that strips its H", "note": "The step is H in the O vacancy + H on a nearby anion → the vacancy + H₂, in a cell of charge +2. In HSE06 O243 has left its own site at the end, and lies 0.1 Å from the vacancy's. So the vacancy has moved, and the energies that use the end include that move. In HSE06 and r²SCAN an atom over 5 Å away moves by over 0.4 Å between the ends, so the energies may include a change in the stack itself. In r²SCAN another route's start, with the reactants placed otherwise, lies 1.06 eV under this one's, so the barrier from there is that much higher. The two paths differ in whether Hf49–O106 changes, so some of the functionals' spread may come from that.", "HSE06": 3.21, "HISS": 3.5, "r²SCAN": 3.21}], "agreement": {"margin": 0.05, "all methods": {"on_each_member's_sign": {"agree": 3, "disagree": 0}, "on_each_pair's_order": {"agree": 3, "disagree": 0}}, "HISS against HSE06": {"on_each_member's_sign": {"agree": 3, "disagree": 0}, "on_each_pair's_order": {"agree": 3, "disagree": 0}, "mean_difference": 0.183, "mean_absolute_difference_as_percent_of_the_mean_size": 10.7, "mean_absolute_difference_in_changes_between_members_as_percent_of_their_mean_size": 7.7}, "r²SCAN against HSE06": {"on_each_member's_sign": {"agree": 3, "disagree": 0}, "on_each_pair's_order": {"agree": 3, "disagree": 0}, "mean_difference": -0.0367, "mean_absolute_difference_as_percent_of_the_mean_size": 2.1, "mean_absolute_difference_in_changes_between_members_as_percent_of_their_mean_size": 2.1}}}, {"quantity": "the reaction energy, in eV", "methods_and_checks": [{"for": ["H that leaves", "a proton that strips its H"], "about": "Plane-wave PAW DFT, with waves that fade out about a cutoff of 510 eV and end at 561, the one k-point (¼, ¼, ¼) and 0.01 eV of Gaussian smearing. A learned potential proposed each route, and r²SCAN and HSE06 each relaxed its ends and its elastic band, unless a member's note says otherwise. The other hybrids are single points on HSE06's path, and the other functionals on r²SCAN's. Each member has its own lowest route, so the partner atoms can differ, as well as what the series changes. A route has a start and an end. Each is this route's own local minimum, with the reactants or the products side by side, and their lowest form can lie well under it. Against 10 measured activation energies of H₂'s reaction with dangling bonds and of the H's loss, with zero-point terms, HSE06 was 0.35 eV off on average (16% of their size). That missed our marks, but beat predicting no change between like cases. The others' mean misses were: HISS 0.36 eV (17%), r²SCAN 0.39 eV (18%). At the Si and Ge of a channel, its barriers counted from H₂ in the gas were on average 0.33 eV too low (21%), and its energies to free an H atom 0.48 eV too high (18%). Some of the measured barriers count from H₂ dissolved in the oxide, which could move that first error by 0.1 eV (6%) either way. Those are all in Si, SiGe, SiC or SiO₂, and no other material's, passivant's or step's energy was checked."}, {"for": ["H₂"], "about": "Plane-wave PAW DFT, with waves that fade out about a cutoff of 510 eV and end at 561, the one k-point (¼, ¼, ¼) and 0.01 eV of Gaussian smearing. A learned potential proposed each route, and r²SCAN and HSE06 each relaxed its ends and its elastic band, unless a member's note says otherwise. The other hybrids are single points on HSE06's path, and the other functionals on r²SCAN's. Each member has its own lowest route, so the partner atoms can differ, as well as what the series changes. A route has a start and an end. Each is this route's own local minimum, with the reactants or the products side by side, and their lowest form can lie well under it. A site alone was relaxed once from the clean stack's structure, with no search for lower forms. Against 10 measured activation energies of H₂'s reaction with dangling bonds and of the H's loss, with zero-point terms, HSE06 was 0.35 eV off on average (16% of their size). That missed our marks, but beat predicting no change between like cases. The others' mean misses were: HISS 0.36 eV (17%), r²SCAN 0.39 eV (18%). At the Si and Ge of a channel, its barriers counted from H₂ in the gas were on average 0.33 eV too low (21%), and its energies to free an H atom 0.48 eV too high (18%). Some of the measured barriers count from H₂ dissolved in the oxide, which could move that first error by 0.1 eV (6%) either way. Those are all in Si, SiGe, SiC or SiO₂, and no other material's, passivant's or step's energy was checked."}], "members": [{"member": "H that leaves", "note": "The step is H in the O vacancy → the vacancy + H on a nearby anion, in a cell of charge +1.", "HSE06": 2.67, "HISS": 2.84, "r²SCAN": 2.78}, {"member": "H₂", "note": "The step is the O vacancy + H₂ → 2 H on its cations. In HSE06 the program warned that an end may lie above its minimum, which would make the barrier from it too low. In HSE06 the path passes a well of at least 0.23 eV, so it is more than one step, and only one of its tops was climbed. In HSE06 the path dips at least 0.23 eV under its end on that side of the top, so the barrier from that dip is higher.", "HSE06": -1.1, "HISS": -1.21, "r²SCAN": -1.15, "r²SCAN+rVV10": -1.14, "RPBE": -0.83}, {"member": "a proton that strips its H", "note": "The step is H in the O vacancy + H on a nearby anion → the vacancy + H₂, in a cell of charge +2. In HSE06 O243 has left its own site at the end, and lies 0.1 Å from the vacancy's. So the vacancy has moved, and the energies that use the end include that move. In HSE06 and r²SCAN an atom over 5 Å away moves by over 0.4 Å between the ends, so the energies may include a change in the stack itself. In r²SCAN another route's start, with the reactants placed otherwise, lies 1.06 eV under this one's, so the barrier from there is that much higher. The two paths differ in whether Hf49–O106 changes, so some of the functionals' spread may come from that.", "HSE06": -2.87, "HISS": -3.1, "r²SCAN": -2.96}], "agreement": {"margin": 0.05, "all methods": {"on_each_member's_sign": {"agree": 3, "disagree": 0}, "on_each_pair's_order": {"agree": 3, "disagree": 0}}, "HISS against HSE06": {"on_each_member's_sign": {"agree": 3, "disagree": 0}, "on_each_pair's_order": {"agree": 3, "disagree": 0}, "mean_difference": -0.0567, "mean_absolute_difference_as_percent_of_the_mean_size": 7.7, "mean_absolute_difference_in_changes_between_members_as_percent_of_their_mean_size": 7.2}, "r²SCAN against HSE06": {"on_each_member's_sign": {"agree": 3, "disagree": 0}, "on_each_pair's_order": {"agree": 3, "disagree": 0}, "mean_difference": -0.01, "mean_absolute_difference_as_percent_of_the_mean_size": 3.8, "mean_absolute_difference_in_changes_between_members_as_percent_of_their_mean_size": 3.6}}}]}